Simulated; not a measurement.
{"formula": "Ba2RhPdIn4", "space_group": "Amm2", "property": "electric field gradients and quadrupole couplings", "method": {"name": "r²SCAN", "program": "our DFT code", "known_error": "In our tests on 74 crystals, 83 quadrupole couplings of various elements lay typically 10% from the measured ones, and within 25% four times in five, though small ones can be far off."}, "notes": ["The gradients are for atoms at rest. Vzz is the tensor's principal value of largest size. A coupling is the size of eQVzz/h, for the isotope's tabulated quadrupole moment Q (Stone, IAEA, INDC(NDS)-0833, 2021). A site's number counts its element's sites in the structure's order.", "Spin–orbit coupling is left out, which can move the gradients at and beside In. In our tests it moved some heavy elements' by next to nothing, and Bi's in Bi₂Se₃ by over half.", "The gradient at Pd is what is left of large parts that cancel. In our repeats of gradients over 0.3 × 10²¹ V/m² that passed our other checks, our DFT code's and VASP's sizes differed by over a quarter at 3 of 36 sites of Pd and 12 of 55 of Pt."], "caution": "Some of these results are doubtful; see the notes after them.", "structure": {"cell": {"a": 8.033, "b": 4.583, "c": 11.589}, "sites": [["Ba", "2a", 0, 0, 0], ["Ba", "2b", 0.5, 0, 0.0965], ["Rh", "2a", 0, 0, 0.2623], ["Pd", "2b", 0.5, 0, 0.8263], ["In", "4c", 0.1897, 0, 0.7161], ["In", "4c", 0.3027, 0, 0.3792]], "relaxed_in": "r²SCAN", "starting_structure": "a calculated one from the Open Quantum Materials Database"}, "values": {"sites": {"Ba1": {"Vzz_1e21_V_per_m2": 9.48, "asymmetry": 0.49, "isotope": "137Ba", "quadrupole_coupling_size_MHz": 54.1, "highest_NQR_line_MHz": 28.1}, "Ba2": {"Vzz_1e21_V_per_m2": 8.42, "asymmetry": 0.35, "isotope": "137Ba", "quadrupole_coupling_size_MHz": 48.1, "highest_NQR_line_MHz": 24.5}, "Rh": {"Vzz_1e21_V_per_m2": 8.07, "asymmetry": 0.2}, "Pd": {"Vzz_1e21_V_per_m2": 9.5, "asymmetry": 0.06, "isotope": "105Pd", "quadrupole_coupling_size_MHz": 152, "highest_NQR_line_MHz": 45.4}, "In1": {"Vzz_1e21_V_per_m2": 11.3, "asymmetry": 0.39, "Vzz_axis": "along c", "isotope": "115In", "quadrupole_coupling_size_MHz": 210, "highest_NQR_line_MHz": 34.6}, "In2": {"Vzz_1e21_V_per_m2": 9.12, "asymmetry": 0.45, "Vzz_axis": "at 78° to its shortest bond (to Rh)", "isotope": "115In", "quadrupole_coupling_size_MHz": 170, "highest_NQR_line_MHz": 27.9}}}, "ground_state": {"method": "r²SCAN", "program": "our DFT code", "energy_above_hull_meV_per_atom": 0, "magnetic_order": "none"}, "notes_on_the_results": {"notes": ["By Löwdin's projections, In1's p orbital along the axis of Vzz holds 0.64 electrons, and the two across it 0.70 each on average; In2's p orbital along the axis of Vzz holds 0.66 electrons, and the two across it 0.70 each on average. These counts move charge from anions to cations, so they compare only between sites with like neighbours, and to about 0.03 electron. In our tests an imbalance of under 0.2 electron followed the gradient poorly.", "At Ba1, Ba2, Rh and Pd, a coarser mesh of k-points may change the gradient by up to a quarter, or by 0.04 × 10²¹ V/m² where it is small."]}, "run_times": {"this_property": ["Our DFT code, r²SCAN single point with electric field gradients, 2 runs (8 atoms): 22 s (864 k-points) and 34 s (1,944 k-points) on 16 vCPUs (AMD EPYC).", "Our DFT code, r²SCAN single point (8 atoms, 480 k-points): 55 s on 4 vCPUs (AMD EPYC).", "Together these used 19 vCPU-minutes."]}}